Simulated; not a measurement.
{"formula": "CaVAsO6", "space_group": "P-31c", "property": "point defect", "of": {"defect": "O vacancy"}, "method": {"name": "HSE06 supercell at one k-point, with the atoms held where r²SCAN left them after a search in PBEsol, and corrected for its size", "program": "VASP 6.6.1, with our DFT code for the band gap and the permittivities, and pydefect 0.10.1 for the correction", "known_error": "Seven anion vacancies' levels were 0.5 eV from measured ones on average."}, "notes": ["In such a compound of V, HSE06's gap may be too wide as well as too narrow, and the levels' depths err with it.", "The remaining notes are on the crystal's structure and ground state.", "The gap in r²SCAN is typically 20 to 30% too narrow, by our tests."], "caution": "Some of these results are doubtful; see the notes after them.", "values": {"host_band_gap_eV": 3.11, "stable_charges": [2, 1, 0], "further_charges_may_be_stable": true, "transition_levels": [{"charges": "+2/+1", "above_valence_band_eV": 2.03, "below_conduction_band_eV": 1.08}, {"charges": "+1/0", "above_valence_band_eV": null, "below_conduction_band_eV": null}]}, "structure": {"cell": {"a": 4.913, "c": 10.053}, "sites": [["Ca", "2b", 0, 0, 0], ["V", "2c", "1/3", "2/3", 0.25], ["As", "2d", "2/3", "1/3", 0.25], ["O", "12i", 0.0067, 0.383, 0.6476]], "relaxed_in": "r²SCAN", "starting_structure": "a calculated one from the Alexandria database"}, "ground_state": {"method": "r²SCAN", "program": "our DFT code", "energy_above_hull_meV_per_atom": 62, "magnetic_order": "none"}, "notes_on_the_results": {"notes": ["By its imaginary polar vibration the perfect crystal would distort at 0 K, and these numbers are for the undistorted form.", "Charges from +2 to 0 were calculated, in a supercell of 72 atoms whose images lie 9.8 Å apart. There, at one mean-value k-point, away from Γ, VASP relaxed six defect structures with PBEsol, and then, with r²SCAN, the best at each charge that the defect held. A relaxation stops, often at its first step in the second functional, once it is predicted to gain under 4 meV more in the first or 8 meV in the second, and that gain is counted. One that runs out of steps may have up to 50 meV left. The size correction (after Kumagai and Oba) uses a static permittivity taken as 24 to 196 by axis. In our DFT code's perturbation theory with r²SCAN a polar vibration is imaginary, at 76i cm⁻¹, so the crystal has no static permittivity of its own, and that vibration is taken as real and very soft.", "VASP then ran HSE06 on four of the defect's structures and on the perfect cell, with the atoms held. Those are the states that were stable in r²SCAN or might become so, and the hybrid hasn't tested any other charge. The valence-band top is the perfect cell's highest level, moved by r²SCAN's step from its k-point to the true top, and the gap of 3.1 eV is HSE06's by our DFT code.", "As the Fermi level rises through the gap, the defect's charge goes from +2 to +1, then 0. (+2/+1) lies 2.03 eV above the valence-band top and 1.08 eV below the conduction-band bottom. (+1/0) isn't settled: at a charge of 0, a further electron may well be held like the one before it, but this method can't show by how much. It isn't known whether the defect can turn negative.", "Counting from the valence-band top, the study from r²SCAN's energies, in the same gap, has (+2/+1) at 2.11 eV; (+1/0) not settled. That study's energy at a charge of +1 isn't plain r²SCAN's, whose self-interaction tends to spread a carrier. The trapped electron's energy is taken from its orbital, as calculated in the same structure without that carrier.", "At a charge of +2, its nearest As (at first 1.83 Å away) moves about 0.3 Å outwards, and its nearest V (at first 1.87 Å away) moves about 0.4 Å outwards. At a charge of +1, with one unpaired electron and 84% of the atoms' spin on one V, its nearest As (at first 1.83 Å away) moves about 0.3 Å outwards, and its nearest V (at first 1.87 Å away) moves about 0.4 Å outwards.", "At a charge of 0, HSE06 leaves a force of 0.8 eV/Å, net of any in the perfect cell, on an atom of a localised state that misses being stable by 0.42 eV, so that state might gain up to some tenths of an eV by relaxing. With self-interaction taken out, the study in r²SCAN traps an electron 1.00 eV from the conduction-band bottom, at a charge of +1. Methods can differ by half an eV or more on such a carrier, even on one structure.", "These further numbers aren't settled. By HSE06's own states, at +2, +1 and 0, (+1/0) lies 0.41 eV inside the conduction band."]}, "run_times": {"this_property": ["Our DFT code, r²SCAN single point (18 atoms, 48 k-points): 13 s on 4 vCPUs (Intel Xeon).", "Our DFT code, HSE06 single point with band energies (18 atoms, 48 k-points, bands at 1 k-point): 71 s on 16 vCPUs (Intel Xeon).", "Our DFT code, r²SCAN single point with band energies (18 atoms, 108 k-points, bands at 4 k-points): 23 s on 4 vCPUs (Intel Xeon).", "Our DFT code, r²SCAN DFPT Γ-point phonons, permittivity and Born charges with their ground state (18 atoms, 75 k-points, further k-points of its own for the field's response): 65 s on 16 vCPUs (Intel Xeon).", "pydefect, finite-size charge corrections, 12 runs: 2 to 5 s each on 4 vCPUs, summing to 29 s.", "Its runs, timed or not, include those on the perfect crystal, and the semilocal search for the defect's structures."]}}